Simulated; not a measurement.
{"formula": "Cs5Sb2Br2", "space_group": "Cmce", "property": "magnetic ground state among collinear orders", "method": {"name": "r²SCAN+rVV10", "program": "dft", "known_error": "On insulators without a U in our tests, it told rightly whether a magnet has a net moment or is an antiferromagnet in 124 of 135, missed measured ordered moments by 0.4 μB on average, and gave an order to 9 of 22 that really have none. Its competing phases and elements may have used any of our builds. Put on one zero, their energies agreed within 0.13 meV per atom in nine of ten, but about one magnetic run in fifty ended in another state."}, "notes": ["The moments are spins alone, and a site's is that within a sphere whose radius is about 0.4 of its atom's shortest bond.", "The values leave out spin–orbit coupling."], "caution": "Some of these results are doubtful; see the notes after them.", "structure": {"cell": {"a": 18.934, "b": 9.42, "c": 9.451}, "sites": [["Cs", "4a", 0, 0, 0], ["Cs", "16g", 0.1463, 0.1754, 0.3269], ["Sb", "8f", 0, 0.104, 0.6043], ["Br", "8d", 0.2022, 0, 0]], "relaxed_in": "r²SCAN+rVV10", "starting_structure": "a calculated one from the Alexandria database"}, "values": {"magnetic_order": "antiferromagnetic", "kind_of_order_is_decided_in_this_method": true, "net_moment_μB_per_formula_unit": 0.0, "site_moments_μB": {"Sb": [0.14, -0.14]}, "list_of_orders": [{"order": "the ground state's order (spins opposed in half of the Sb–Sb pairs at 5.48 Å and half at 9.82 Å)", "energy_meV_per_magnetic_atom": -13.7}, {"order": "spins opposed in all of the Sb–Sb pairs at 5.48 Å and all at 9.82 Å", "energy_meV_per_magnetic_atom": -1.4}, {"order": "spins opposed in all of the Sb–Sb pairs at 5.48 Å and none at 9.82 Å", "energy_meV_per_magnetic_atom": -1.4}, {"order": "parallel spins", "energy_meV_per_magnetic_atom": 0}]}, "ground_state": {"method": "r²SCAN+rVV10", "program": "dft", "energy_above_hull_meV_per_atom": 29}, "notes_on_the_results": {"notes": ["By their coarse meshes of k-points, the list's energies can be several meV off.", "Spins are parallel out to 2.78 Å, and opposed in half of the Sb–Sb pairs at 5.46 Å and in all at 7.72 Å. The spins form alternating (111) layers, 1.3 to 3.7 Å apart.", "This is the lowest state found from 12 collinear starts. The list's distances and energies, per Sb, are from rougher runs with fewer k-points, on the structure relaxed from parallel spins. With the two compared states relaxed and with the full k-points, this state lies 13.8 meV per Sb below parallel spins. The list leaves out further states, from 0.0 up.", "The ground state's band edges weren't searched for again with spin–orbit coupling, so its gap with that may be too wide.", "In r²SCAN+rVV10, a gap as narrow as this crystal's is often half the real one, or less."]}}